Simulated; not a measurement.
{"material": "amorphous Si₈₈Al₁₂ oxynitride with 85% N", "family": "silicate glasses and oxynitrides", "design": {"base": "Si", "second": "Al", "second_percent": 12, "third": null, "third_percent": 0, "fourth": null, "fourth_percent": 0, "nitrogen": 85}, "nominal_atomic_percent": {"Al": 5.08, "N": 49.0, "O": 8.65, "Si": 37.27}, "method": "One cell of this glass, which learned potentials quenched from the melt and DFT then relaxed. One cell's values scatter about the glass's. Springs kept the hot anions from pairing. So fast a quench leaves more disorder than a real glass has, and the composition may really crystallise or unmix. VASP then calculated the cells in r²SCAN+rVV10 at one k-point, without spin. A cell counts as relaxed if no force is over 0.15 eV/Å. A learned potential proposes how the ions follow a strain or a field, and directions in which it slides are pinned. That can leave one cell's modulus a fifth too high. The moduli are Voigt's averages, an upper bound. Neighbours are counted within 1.32 times the cation's usual distance to its three nearest anions, and their means are over the cations. The mean bond length averages each kind of bond's median. The formation energy is from the elements' crystals and molecules, whose runs had their own cutoff and k-meshes, with no correction. The electrons' responses are plain r²SCAN's. The spectrum is of independent electrons on a finer mesh, with the empty bands raised by HSE06's shift. Tauc's line is fitted where α is 30,000 to 200,000 per cm, and no gap is given where it ends well below the cells' lowest transitions. The index is at 633 nm, from ε∞ in a finite field, with that spectrum's dispersion.", "check_against_measurements": {"summary": "Against measurements on dense films and bulk glasses of oxides and oxynitrides, this method's mean error, and its root-mean-square error in a change, were: density 1% low and 5% (45 cases); Young's modulus 18% low and 21% (29 cases); index 1% high and 3% (34 cases); dielectric constant κ 3% low and 37% (76 cases); Tauc gap 13% low and 23% (31 cases, and 1 with no value). Over amorphous materials of all sorts, they were 1% high and 2% for 50 bond lengths, and 1% high and 13% for 53 coordination numbers. No formation energy or thermal conductivity was compared.", "properties": {"density": {"bar": "met", "least_change_taken_as_resolved": "12%"}, "Young's modulus": {"bar": "missed, with an error in a change of 21% (23% among films), against a bar of 11% and 64% for predicting no change", "least_change_taken_as_resolved": "26%"}, "refractive index": {"bar": "missed, with an error in a change of 4.1% among films, against a bar of 3.5% and 19% for predicting no change", "least_change_taken_as_resolved": "7%"}, "dielectric constant κ": {"bar": "missed, with an error in a change of 37% (45% among films), against a bar of 15% and 90% for predicting no change", "least_change_taken_as_resolved": "45%"}, "Tauc gap": {"bar": "missed, with an error in a change of 23%, against a bar of 9% and 39% for predicting no change", "least_change_taken_as_resolved": "26%"}, "mean bond length": {"bar": "missed, with an error in a change of 2.7% among films, against a bar of 2% and 22% for predicting no change", "least_change_taken_as_resolved": "4%"}, "mean coordination number": {"bar": "missed, with an error in a change of 13% (15% among films), against a bar of 10% and 69% for predicting no change", "least_change_taken_as_resolved": "17%"}}}, "atoms_in_the_cell": {"Al": 5, "N": 49, "O": 8, "Si": 37}, "density_g_per_cm3": 3.024, "youngs_modulus_gpa": 260.8, "mean_coordination": 4.095, "mean_bond_length_angstrom": 1.746, "formation_energy_ev_per_atom": -1.372, "static_dielectric_constant": 8.343, "refractive_index": 1.974, "tauc_gap_ev": 4.906, "bulk_modulus_gpa": 173.857, "shear_modulus_gpa": 104.321, "electronic_dielectric_constant": 3.797, "hse06_gap_between_levels_at_gamma_ev": 4.373, "failures": [], "structure_from_the_learned_potential": {"cubic_cell_side_angstrom": 10.306, "positions_angstrom": {"Al": [[10.173, 9.969, 9.615], [5.458, 0.888, 4.043], [1.483, 2.406, 7.641], [0.065, 3.363, 0.899], [8.553, 6.167, 0.896]], "N": [[3.872, 5.617, 9.046], [2.014, 4.111, 0.506], [3.804, 0.323, 4.674], [5.153, 7.864, 8.844], [9.466, 8.926, 3.503], [2.296, 9.988, 2.647], [2.845, 1.343, 0.985], [2.003, 6.863, 1.187], [1.442, 8.897, 5.203], [9.817, 6.282, 9.458], [4.736, 3.74, 0.758], [2.245, 3.014, 4.63], [3.998, 5.16, 4.662], [3.267, 2.769, 9.077], [4.858, 7.136, 6.454], [6.309, 4.309, 2.986], [6.332, 4.525, 6.031], [9.479, 3.439, 9.61], [9.163, 4.759, 6.908], [8.438, 1.075, 8.584], [0.702, 2.352, 2.256], [6.227, 10.198, 9.881], [9.783, 3.551, 4.365], [10.234, 2.284, 6.73], [3.671, 10.254, 8.772], [9.941, 5.04, 1.68], [7.481, 6.687, 7.755], [7.717, 6.939, 2.368], [1.465, 5.124, 3.307], [1.282, 8.774, 9.704], [10.269, 0.181, 1.054], [6.76, 9.376, 7.207], [4.047, 8.967, 0.926], [1.489, 5.905, 5.771], [6.811, 5.202, 0.555], [0.879, 0.438, 8.196], [2.947, 1.785, 6.82], [9.324, 6.162, 4.405], [9.204, 10.045, 6.084], [10.099, 7.377, 6.902], [7.236, 2.298, 0.641], [5.331, 0.803, 2.18], [2.54, 7.995, 7.559], [4.768, 6.403, 1.556], [3.593, 7.875, 3.671], [1.334, 4.304, 8.096], [5.115, 2.544, 4.998], [8.748, 8.879, 9.034], [7.086, 3.619, 8.213]], "O": [[6.879, 0.163, 4.62], [9.691, 7.878, 1.095], [7.788, 9.962, 1.67], [0.506, 0.904, 4.352], [7.742, 2.364, 5.94], [5.921, 6.623, 4.02], [5.514, 1.722, 7.572], [7.635, 8.046, 5.137]], "Si": [[6.262, 6.053, 2.492], [5.035, 5.401, 0.175], [7.589, 9.577, 5.715], [2.145, 9.487, 8.461], [10.075, 4.674, 8.588], [3.455, 1.907, 5.259], [4.787, 9.28, 9.707], [6.653, 0.666, 1.073], [6.331, 2.86, 6.683], [5.473, 4.191, 4.538], [2.78, 9.356, 4.163], [9.702, 0.819, 7.314], [10.039, 4.977, 3.426], [1.516, 5.319, 1.668], [3.772, 0.14, 1.765], [10.292, 9.74, 4.785], [10.049, 5.975, 5.939], [9.03, 7.411, 8.258], [3.316, 2.857, 0.496], [8.434, 7.518, 3.813], [7.981, 2.642, 9.328], [0.736, 7.477, 0.194], [3.565, 7.575, 1.861], [1.354, 0.844, 1.77], [6.163, 7.79, 7.414], [2.657, 4.396, 9.083], [7.452, 9.957, 8.687], [7.369, 5.046, 7.279], [6.364, 3.658, 1.345], [3.919, 7.047, 7.963], [9.287, 9.385, 1.872], [0.762, 2.452, 3.933], [9.141, 3.194, 5.913], [4.518, 6.809, 4.764], [3.981, 1.511, 8.086], [2.368, 4.771, 4.692], [1.443, 7.589, 6.34]]}}, "structure_relaxed_by_dft": {"cubic_cell_side_angstrom": 10.297, "positions_angstrom": {"Al": [[10.159, 9.962, 9.604], [5.456, 0.897, 4.037], [1.484, 2.407, 7.643], [0.068, 3.362, 0.9], [8.557, 6.177, 0.894]], "N": [[3.874, 5.607, 9.037], [2.012, 4.111, 0.506], [3.805, 0.325, 4.664], [5.148, 7.857, 8.832], [9.459, 8.912, 3.502], [2.289, 9.963, 2.643], [2.836, 1.348, 1.003], [2.005, 6.861, 1.18], [1.443, 8.891, 5.206], [9.804, 6.272, 9.45], [4.738, 3.728, 0.765], [2.244, 3.013, 4.607], [3.998, 5.153, 4.658], [3.262, 2.762, 9.077], [4.857, 7.13, 6.441], [6.317, 4.294, 2.987], [6.331, 4.516, 6.029], [9.479, 3.432, 9.603], [9.153, 4.755, 6.907], [8.433, 1.081, 8.573], [0.688, 2.346, 2.252], [6.223, 10.192, 9.871], [9.769, 3.55, 4.358], [10.234, 2.294, 6.718], [3.669, 10.247, 8.767], [9.933, 5.045, 1.676], [7.475, 6.684, 7.747], [7.705, 6.947, 2.353], [1.462, 5.123, 3.304], [1.266, 8.754, 9.671], [10.256, 0.171, 1.052], [6.752, 9.373, 7.196], [4.051, 8.958, 0.926], [1.481, 5.897, 5.763], [6.797, 5.201, 0.573], [0.882, 0.449, 8.189], [2.945, 1.796, 6.811], [9.298, 6.154, 4.403], [9.201, 10.038, 6.08], [10.088, 7.372, 6.901], [7.236, 2.286, 0.644], [5.324, 0.806, 2.176], [2.541, 7.982, 7.555], [4.756, 6.392, 1.556], [3.599, 7.869, 3.667], [1.333, 4.307, 8.084], [5.112, 2.544, 5.0], [8.735, 8.874, 9.03], [7.079, 3.619, 8.213]], "O": [[6.879, 0.173, 4.607], [9.685, 7.866, 1.091], [7.777, 9.942, 1.669], [0.516, 0.896, 4.338], [7.74, 2.352, 5.943], [5.926, 6.59, 4.012], [5.509, 1.723, 7.573], [7.616, 8.047, 5.127]], "Si": [[6.26, 6.039, 2.469], [5.024, 5.392, 0.174], [7.584, 9.578, 5.708], [2.143, 9.483, 8.452], [10.066, 4.669, 8.576], [3.445, 1.907, 5.249], [4.787, 9.271, 9.697], [6.647, 0.657, 1.075], [6.32, 2.856, 6.676], [5.477, 4.196, 4.536], [2.778, 9.347, 4.164], [9.696, 0.834, 7.304], [10.025, 4.978, 3.423], [1.514, 5.322, 1.668], [3.769, 0.139, 1.767], [10.286, 9.728, 4.782], [10.028, 5.975, 5.934], [9.018, 7.408, 8.253], [3.316, 2.854, 0.503], [8.415, 7.51, 3.805], [7.975, 2.64, 9.324], [0.737, 7.466, 0.184], [3.563, 7.571, 1.861], [1.344, 0.836, 1.775], [6.158, 7.787, 7.402], [2.651, 4.39, 9.075], [7.447, 9.954, 8.677], [7.358, 5.042, 7.279], [6.362, 3.64, 1.353], [3.919, 7.035, 7.956], [9.277, 9.368, 1.871], [0.756, 2.447, 3.927], [9.132, 3.197, 5.905], [4.522, 6.803, 4.752], [3.973, 1.51, 8.08], [2.367, 4.769, 4.687], [1.441, 7.581, 6.338]]}}, "run_times": ["melt and quench on the learned potential PET-MAD-S 1.6 (with VASP's single points, to correct its pressure), 6 runs (97 to 99 atoms): 3,211 to 5,155 s each on 4 vCPUs (AMD EPYC, Intel Xeon).", "r²SCAN+rVV10 relaxation in VASP, 6 runs (97 to 99 atoms): 229 to 474 s each on 16 vCPUs (AMD EPYC, Intel Xeon).", "r²SCAN response to a field in VASP, 4 runs (97 to 99 atoms): 628 to 1,047 s each on 16 vCPUs (AMD EPYC).", "r²SCAN+rVV10 force constants in VASP, 4 runs (97 to 99 atoms): 467 to 912 s each on 16 vCPUs (AMD EPYC, Intel Xeon).", "r²SCAN+rVV10 elastic constants in VASP, 6 runs (97 to 99 atoms): 535 to 851 s each on 16 vCPUs (AMD EPYC, Intel Xeon).", "HSE06 levels in VASP, 4 runs (97 to 99 atoms): 86 to 167 s each on 16 vCPUs (AMD EPYC, Intel Xeon).", "r²SCAN optical spectrum in VASP, 4 runs (97 to 99 atoms): 332 to 501 s each on 16 vCPUs (AMD EPYC)."]}